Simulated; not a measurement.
{"formula": "Tl2Ba2CaCu2O8", "space_group": "I4/mmm", "property": "sound speeds, the Debye temperature, and rough estimates of the thermal conductivity", "method": {"name": "Christoffel's equation for sound, starting from the crystal as relaxed in rVV10", "program": "VASP 6.6.1", "run_in": "rVV10", "by_quantity": ["Debye temperature, longitudinal speed of sound, transverse speed of sound: rVV10, from the elastic constants"], "in_general": "The elastic constants, from strained cells in the ground state's own method, give the speeds and the Debye temperature. Cahill's model gives the conductivity of a glass, and Slack's formula a rough one for the crystal, with no scattering calculated and the anharmonicity guessed from Poisson's ratio. In our test on 51 measured crystals, with r²SCAN's elastic constants, Slack's was typically off by a factor of 2.6, either way. The ground state's own program gives the stresses. Our own scripts fit the elastic constants to them, and apply the published formulas."}, "values": {"longitudinal_sound_speed_of_a_polycrystal_in_km/s": 4.64, "shear_sound_speed_of_a_polycrystal_in_km/s": 2.54, "Debye_mean_of_the_sound_speeds_in_km/s": 2.82, "highest_sound_speed_in_any_direction_in_km/s": 4.98, "lowest_sound_speed_in_any_direction_in_km/s": 2.36, "acoustic_impedance_of_a_polycrystal_in_MRayl": 33.1, "Debye_temperature_from_the_elastic_constants_in_K": 339, "least_lattice_thermal_conductivity_at_300_K_by_Cahill's_model_in_W/(m_K)": 0.81, "lattice_thermal_conductivity_at_300_K_by_Slack's_formula_in_W/(m_K)": null}, "structure": {"cell": {"a": 3.886, "c": 30.229}, "sites": [["Tl", "4e", 0, 0, 0.2884], ["Ba", "4e", 0, 0, 0.1178], ["Ca", "2a", 0, 0, 0], ["Cu", "4e", 0, 0, 0.4496], ["O", "4e", 0, 0, 0.218], ["O", "4e", 0, 0, 0.3569], ["O", "8g", 0, 0.5, 0.0517]], "relaxed_in": "rVV10", "starting_structure": "a calculated one from the Materials Project"}, "notes_on_the_results": {"notes": ["Sound, from the elastic constants by VASP's rVV10: in a polycrystal 4.64 km/s lengthwise and 2.54 in shear, from a bulk modulus of 92.3 GPa, a shear modulus of 45.9 GPa and a density of 7.12 g/cm³. Its acoustic impedance is 33.1 MRayl.", "The three waves' speeds in km/s are 4.83, 2.87 and 2.36 along a; 4.37, 2.36 and 2.36 along c. Over all directions they range from 2.36 to 4.98.", "Debye temperature: 339 K, from a mean speed of 2.82 km/s, which is over the single crystal's directions and weights the slowest waves most.", "Cahill's model gives 0.81 W/(m K) at 300 K for the conductivity that its lattice would have as a glass, which is roughly the least that it could have.", "In rVV10 it is a metal, whose electrons carry and scatter heat, so Slack's estimate is left out."]}, "run_times": {"this_calculation": ["The learned potential PET-OMat, finite-difference Hessian to precondition DFT's relaxation, 4 runs (15 atoms): 13 to 14 s each on 4 vCPUs (AMD EPYC), summing to 54 s.", "VASP, rVV10 relaxation in a fixed cell for the elastic constants, 4 runs (15 atoms, 15×15×15 k-mesh): from 68 min (3 steps) to 4.2 h (5 steps) on 32 vCPUs, summing to 10 h.", "Together these used 324 vCPU-hours."]}}